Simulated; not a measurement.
{"formula": "La3Sn2", "space_group": "P4/mbm", "property": "Mössbauer parameters", "of": {"nucleus": "119Sn"}, "method": {"name": "r²SCAN", "program": "dft", "known_error": "These runs use the DFT code's usual PAW data, as the ground state did."}, "notes": ["The parameters are for atoms at rest. Velocities are for the γ ray of 23.87 keV. The splitting has the sign of eQVzz, for the excited level's tabulated quadrupole moment Q of −132 mb (Stone, IAEA, INDC(NDS)-0833, 2021).", "The hyperfine field rests on the calculated magnetic order, leaves out its orbital and dipolar parts, and isn't given as a value. At Sb in Pd₂MnSb it was 15% too large (Phys. Rev. C 13, OSTI 7362589).", "The isomer shift is against CaSnO₃ or SnO₂, from the density at the nucleus by a straight line that is fitted to the measured shifts of 27 sites. How well it ranks similar crystals hasn't been tested.", "Spin–orbit coupling is left out, which can move the gradients at and beside Sn. In our tests it moved some heavy elements' by next to nothing, and Bi's in Bi₂Se₃ by over half.", "The gradients are those of the magnetic state, whose order, uneven filling of the orbitals or slight distortion can give a site a gradient or an asymmetry that the structure's symmetry forbids.", "A range runs over a site's atoms, which the magnetic state makes differ.", "The remaining notes are on the crystal's structure and ground state.", "r²SCAN can give a metal moments that are too large, or that the real one lacks, and can choose the wrong order."], "caution": "The crystal's structure or ground state is in some doubt; see the notes after the results.", "values": {"sites": {"Sn": {"isomer_shift_mm_per_s": 1.9, "quadrupole_splitting_mm_per_s": -1.44, "Vzz_1e21_V_per_m2": 17.1, "asymmetry": {"from": 0.26, "to": 0.31}, "Vzz_axis": "at right angles to c (towards a neighbouring Sn)", "contact_hyperfine_field_T": null}}}, "structure": {"cell": {"a": 8.524, "c": 4.644}, "sites": [["La", "2a", 0, 0, 0], ["La", "4h", 0.1717, 0.6717, 0.5], ["Sn", "4g", 0.3755, 0.8755, 0]], "relaxed_in": "r²SCAN", "starting_structure": "a calculated one from the Alexandria database"}, "ground_state": {"method": "r²SCAN", "program": "dft", "energy_above_hull_meV_per_atom": 42, "magnetic_order": "ferromagnetic"}, "notes_on_the_results": {"notes": ["At Sn the calculation gives a contact hyperfine field of −3.4 to −3.0 T, counted as positive along the crystal's net spin moment.", "The remaining notes are on the crystal's structure and ground state.", "In its magnetic order, a distortion strains the crystal by up to 0.4% and shifts atoms by up to 0.03 Å, which is averaged out in the structure that is given."]}, "run_times": {"this_property": ["r²SCAN single point with electric field gradients (10 atoms, 1,176 k-points, spin-polarised): 14 min on 16 vCPUs (Intel Xeon).", "r²SCAN single point with electric field gradients on a coarser k-mesh as a check (10 atoms, 576 k-points, spin-polarised): 2.3 min on 16 vCPUs (Intel Xeon).", "Together these used 4.4 vCPU-hours."]}}